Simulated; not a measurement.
{"formula": "Rb2BaCdBi2", "space_group": "Pmc2_1", "property": "orbital make-up of the electronic states", "method": {"name": "r²SCAN+rVV10, with Löwdin's projections of the states", "program": "our DFT code", "known_error": "In our tests on 61 crystals, our DFT code and VASP agreed within 0.05 eV on a centre and 1 point on a share nine times in ten, but another choice of orbitals often changes a share by 10 to 60% of itself, and typically moves a centre by 0.1 eV, or by 0.3 for an early metal's d and 0.7 for a metal's p."}, "notes": ["Our DFT code projects the states on free atoms' orbitals, made orthogonal by Löwdin's method, and our own script averages over energy, so counts and shares are approximate.", "A shell's centre is the mean energy of the middle 80% of its filled states, over all its element's atoms, and its marks are the means around their 10% and 90% points. Its count includes its share of the bonds, so a formally empty shell has one too.", "In our tests against measurement (in arXiv:1505.05245 and arXiv:2007.11150), r²SCAN put the d states of Zn and Cd 1.6 to 3.2 eV too high.", "Energies are from the valence-band top, and states are counted down to −17 eV. A shell may have gaps between its marks, so its centre is a mean and needn't be a level. Weight in a distant band can pull a mark far out, and the centre too.", "The shares of the highest filled and the lowest empty state are means over any states that are degenerate with them. Those within 0.3 eV can differ, since a flatter band nearby can outweigh that state.", "The empty d shell of Ba is projected on for the shares, and not for the counts.", "The d shell of Ba is wide enough to take in part of the neighbours' states, so its weight in the filled states can be too high.", "These states are calculated without spin–orbit coupling, which would split Ba 5p, Bi 6p and Rb 4p, and could mix or swap the make-up of the band edges.", "The remaining notes are on the crystal's structure and ground state.", "Without spin–orbit coupling, the gap in r²SCAN+rVV10 of a compound of Pb, Bi or Po can be far wider than the real one, as it is in PbTe and Bi₂Te₃."], "caution": "Some of these results are doubtful; see the notes after them.", "structure": {"cell": {"a": 5.21, "b": 10.326, "c": 8.655}, "sites": [["Rb", "2a", 0, 0.1594, 0], ["Rb", "2b", 0.5, 0.0759, 0.3176], ["Ba", "2a", 0, 0.4566, 0.3364], ["Cd", "2b", 0.5, 0.3279, 0.6833], ["Bi", "2a", 0, 0.1899, 0.5936], ["Bi", "2b", 0.5, 0.3907, 0.0497]], "relaxed_in": "r²SCAN+rVV10", "starting_structure": "a calculated one, made by putting other elements into a structure from the Materials Project or the Crystallography Open Database and relaxing it with the learned potential PET-OMat"}, "values": {"filled_shells": {"Rb 4p": {"electrons_per_atom": 6.0, "centre_eV": -12.5, "lower_mark_eV": -12.9, "upper_mark_eV": -12.2}, "Ba 5p": {"electrons_per_atom": 6.0, "centre_eV": -13.57, "lower_mark_eV": -13.7, "upper_mark_eV": -13.2}, "Cd 4d": {"electrons_per_atom": 10.0, "centre_eV": -8.64, "lower_mark_eV": -8.9, "upper_mark_eV": -8.5}, "Bi 6s": {"electrons_per_atom": 1.8, "centre_eV": -9.93, "lower_mark_eV": -10.4, "upper_mark_eV": -8.4}, "Bi 6p": {"electrons_per_atom": 4.7, "centre_eV": -1.18, "lower_mark_eV": -3.0, "upper_mark_eV": -0.5}}, "shares_within_0.3_eV_of_the_valence_band_top_percent": {"Bi 6p": 85, "Ba 5d": 8, "Cd 4d": 1, "the rest": 6}, "shares_within_0.3_eV_of_the_conduction_band_bottom_percent": {"Bi 6p": 37, "Bi 6s": 11, "Ba 5d": 6, "the rest": 46}, "shares_of_the_highest_filled_state_percent": {"Bi 6p": 91, "Ba 5d": 3, "Cd 4d": 1, "the rest": 4}, "shares_of_the_lowest_empty_state_percent": {"Bi 6p": 34, "Bi 6s": 13, "Ba 5d": 2, "the rest": 50}}, "ground_state": {"method": "r²SCAN+rVV10", "program": "our DFT code", "energy_above_hull_meV_per_atom": 0, "magnetic_order": "none"}, "notes_on_the_results": {"notes": ["The highest energy at which Rb 4p holds most of the states is −12.18 eV, and the next band begins 1.85 eV above that. The highest energy at which Ba 5p holds most of the states is −13.38 eV, and the next band begins 0.40 eV above that.", "At the conduction-band bottom the band is so light that few k-points lie near it, so the shares within 0.3 eV of it may be off by 10 points.", "The rest of the states lies in shells that aren't named, such as most elements' outer s, or in no orbital, as between the atoms. At the conduction-band bottom it is so large that the named shells are a poor description. Most metals' empty p shells aren't projected on, so their neighbours' counts and shares take in part of that weight."]}, "run_times": {"this_property": ["Our DFT code, r²SCAN+rVV10 single point with density of states, 2 runs (12 atoms, 112 k-points, 462-point k-mesh for the density of states): 71 to 93 s each on 16 vCPUs (AMD EPYC).", "Of these, the runs added for the analysis of the shells (methods run: r²SCAN+rVV10) used 19 vCPU-minutes.", "Of these, the runs added for the analysis of the band edges (methods run: r²SCAN+rVV10) used 25 vCPU-minutes.", "A calculation may also rest on runs that weren't added for it."]}}